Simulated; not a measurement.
{"formula": "LuVO4", "space_group": "I4_1/amd", "property": "the optical frequencies, with the atoms that move in each", "method": {"name": "lattice dynamics at Γ, starting from the crystal as relaxed in r²SCANh", "program": "our DFT code", "run_in": "r²SCANh", "as_run": ["Our DFT code calculated the vibrations at Γ by perturbation theory in r²SCANh, for the relaxed crystal. The force constants come from a coarser k-mesh than usual, and are corrected by the change that r²SCAN shows between the two."], "in_general": "The harmonic frequencies at the zone centre of the primitive cell are calculated in the ground state's own method and magnetic order, for a metal or an insulator. They leave out the longitudinal shift, anharmonicity and the rest of the zone, so they can't show that a crystal is stable. Against 15 or more crystals' measurements, r²SCAN's and HSE06's highest frequency was typically 2 or 3% off, more if soft. Our DFT code gives the force constants, or VASP the forces on displaced atoms, from which our own scripts take them. The scripts impose the crystal's symmetry and the acoustic sum rule, and find the modes."}, "notes": ["Our DFT code calculated the vibrations at Γ by perturbation theory in r²SCANh, for the relaxed crystal. The force constants come from a coarser k-mesh than usual, and are corrected by the change that r²SCAN shows between the two."], "values": {"lowest_optical_vibration_at_Γ_in_cm⁻¹": 100, "highest_vibration_at_Γ_without_the_longitudinal_shift_in_cm⁻¹": 942}, "structure": {"origin_choice": 2, "cell": {"a": 7.008, "c": 6.205}, "sites": [["Lu", "4a", 0, 0.75, 0.125], ["V", "4b", 0, 0.25, 0.375], ["O", "16h", 0, 0.0637, 0.2001]], "relaxed_in": "r²SCANh", "starting_structure": "a measured one from the Crystallography Open Database"}, "notes_on_the_results": {"notes": ["Optical vibrations at Γ in cm⁻¹, each with the element that has the largest share of its kinetic energy: 100 (100% O), 109 (×2, 85% Lu), 116 (97% Lu), 161 (×2, 85% O), 183 (×2, 35% O), 192 (50% O), 193 (100% O), 248 (×2, 94% O), 252 (×2, 52% O), 271 (51% O), 272 (100% O), 321 (×2, 81% O), 364 (100% O), 387 (100% O), 404 (×2, 87% O), 456 (65% O), 464 (100% O), 502 (79% O), 809 (×2, 68% O), 837 (63% O), 850 (69% O), 869 (×2, 71% O), 922 (100% O), 942 (100% O). In a polar crystal these are the transverse frequencies.", "Each element's frequency in cm⁻¹, if one of its atoms moved in every primitive cell, all in step, with the other atoms held, as a root mean square over sites and directions: Lu 134, V 525 and O 514. The root mean square of all the frequencies at Γ, with the three acoustic ones as zero, is 475 cm⁻¹."]}, "run_times": {"this_calculation": ["Our DFT code, r²SCANh DFPT Γ-point phonons with their ground state (12 atoms, 32 k-points): 5.0 min on 16 vCPUs (AMD EPYC).", "Our DFT code, r²SCAN DFPT Γ-point phonons with their ground state (12 atoms, 32 k-points): 29 s on 4 vCPUs (AMD EPYC).", "Our DFT code, r²SCAN DFPT Γ-point phonons with their ground state (12 atoms, 4×4×4 k-mesh): 10 s on 16 vCPUs (AMD EPYC).", "Together these used 85 vCPU-minutes."]}}